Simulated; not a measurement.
{"formula": "Mg2Zr2Ag", "space_group": "I4/mmm", "property": "Bader charges", "method": {"name": "r²SCAN, with Bader's analysis of an all-electron density by linearised augmented plane waves (LAPW), on the structure that was relaxed by PAW", "program": "The DFT code, after a first analysis in the DFT code", "known_error": "LAPW is used since a first analysis by PAW showed a very flat density between the atoms. There a small change of the density can create, remove or multiply the electrons outside the atoms, and the DFT code warns that even a small error or strain can change an atom's charge by over 1 e. We give no figure for LAPW's own error, and these values are for one functional, one volume and one k-mesh, and for its default basis. A larger basis can still change or remove a faint maximum."}, "notes": ["A Bader charge is not an oxidation state: in a salt it's usually smaller, and in an alloy it also counts how the atoms share the space.", "Our own script averages the atoms' charges, and gives any maximum of the density on a bond between two like atoms of a non-metal or metalloid to those atoms.", "Electrons between the atoms, as in an electride, count as an atom's unless the density has a maximum there."], "structure": {"cell": {"a": 3.136, "c": 21.47}, "sites": [["Mg", "4e", 0, 0, 0.4161], ["Zr", "4e", 0, 0, 0.1982], ["Ag", "2a", 0, 0, 0]], "relaxed_in": "r²SCAN", "starting_structure": "a calculated one from the Alexandria database"}, "values": {"mean_charges_e": {"Mg": 1.16, "Zr": -0.22, "Ag": -1.76}, "mean_basin_volumes_Å3": {"Mg": 9.7, "Zr": 26.9, "Ag": 31.7}, "electrons_outside_the_atoms_per_formula_unit": 0.13}, "ground_state": {"method": "r²SCAN", "program": "dft", "energy_above_hull_meV_per_atom": 2, "magnetic_order": "none"}, "notes_on_the_results": {"notes": ["The density has maxima away from the nuclei, whose 0.13 electrons per formula unit belong to no atom.", "Those maxima are faint: on the way to a nearby nucleus the density falls by at most 0.21%. The charges of a formula unit's atoms add up to the electrons outside the atoms, and so depend on them too.", "No other run in this record confirms LAPW's figures."]}, "run_times": {"this_property": ["r²SCAN single point with Bader charges (5 atoms, 1,024 k-points): 35 s on 4 vCPUs (AMD EPYC).", "r²SCAN all-electron LAPW single point with Bader charges (5 atoms, 1,024 k-points): 69 s on 4 vCPUs (Intel Xeon).", "Together these used 6.9 vCPU-minutes."]}}